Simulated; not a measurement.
{"formula": "La4O4SeS2", "space_group": "Amm2", "property": "elastic stiffness", "method": {"name": "r²SCAN, from the stresses under strains of about 1% with the atoms relaxed, at 0 K", "program": "dft", "known_error": "In our tests of r²SCAN on semiconductors and insulators without moments, the bulk modulus was typically 6% from the measured one (167 crystals), and the shear modulus 4%, mostly too high (57)."}, "notes": ["The constants are the independent ones, in Voigt's notation, with x along a and y in the plane of a and b.", "The first three moduli are a polycrystal's, as Hill's means of Reuss's and Voigt's bounds, and they give the sound speeds and the Debye temperature. The hydrostatic bulk modulus is a single crystal's, in the limit of zero pressure. The minimum conductivity is Cahill's estimate of what vibrations alone would carry in the same solid fully disordered, at high temperature, and isn't the crystal's.", "An elastically stable crystal can still have unstable vibrations.", "The remaining notes are on the crystal's structure and ground state.", "The gap in r²SCAN is typically 20 to 30% too narrow, by our tests."], "structure": {"cell": {"a": 8.531, "b": 4.068, "c": 13.026}, "sites": [["La", "2a", 0, 0, 0], ["La", "2b", 0.5, 0, 0.011], ["La", "4c", 0.2392, 0, 0.6866], ["O", "2a", 0, 0, 0.5892], ["O", "2b", 0.5, 0, 0.6118], ["O", "4c", 0.246, 0, 0.0866], ["Se", "2a", 0, 0, 0.3113], ["S", "4c", 0.3735, 0, 0.3504]], "relaxed_in": "r²SCAN", "starting_structure": "a calculated one, made by putting other elements into a structure from the Materials Project or the Crystallography Open Database and relaxing it with the learned potential PET-OMat"}, "values": {"bulk_modulus_GPa": 83.8, "shear_modulus_GPa": 35.2, "young_modulus_GPa": 92.6, "poisson_ratio": 0.32, "elastically_stable": true, "elastic_constants_GPa": {"C11": 143, "C12": 49.6, "C13": 50.4, "C22": 176, "C23": 61.4, "C33": 121, "C44": 47.5, "C55": 12.4, "C66": 49.5}, "density_g_per_cm3": 5.6, "hydrostatic_bulk_modulus_GPa": 82.9, "bulk_modulus_bounds_GPa": [82.9, 84.7], "shear_modulus_bounds_GPa": [29.9, 40.4], "universal_anisotropy_index": 1.8, "bulk_over_shear_modulus": 2.38, "young_moduli_along_x_y_z_GPa": [118, 140, 91.2], "linear_compressibilities_along_x_y_z_per_TPa": [4.26, 2.7, 5.12], "longitudinal_sound_speed_km_per_s": 4.83, "transverse_sound_speed_km_per_s": 2.51, "mean_sound_speed_km_per_s": 2.8, "debye_temperature_K": 305, "minimum_lattice_thermal_conductivity_W_per_m_K": 0.73}, "ground_state": {"method": "r²SCAN", "program": "dft", "energy_above_hull_meV_per_atom": 2, "magnetic_order": "none"}, "run_times": {"this_property": ["r²SCAN relaxation in a fixed cell for the elastic constants, 6 runs (11 atoms, 96 k-points): from 40 s (6 steps) to 88 s (5 steps) on 4 vCPUs, summing to 6.7 min.", "r²SCAN relaxation in a fixed cell for the elastic constants (11 atoms, 96 k-points, 4 steps): 11 s on 16 vCPUs (AMD EPYC 9R45).", "Together these used 30 vCPU-minutes."]}}